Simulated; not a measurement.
{"subject": "Diffusion of one Mg adatom on bare WC(0001), ending in W", "series": ["Adatoms on bare WC(0001), ending in W, in which the adatom changes", "Mg adatoms on bare faces of compounds and semiconductors, in which the substrate changes"], "substrate": "The cell has W₄₈C₃₆ and one adatom, in 10.07 × 10.07 Å at 120°, and is 24.0 Å high. The slab was cut from the bulk crystal, with 7 atomic layers, and W outermost on both sides. The lowest 3 are held at the bulk's places. Its lattice constants are r²SCAN+rVV10's. The clean slab was relaxed in each semilocal method, also from one random shake, which found nothing lower by over 0.02 eV.", "method": {"r²SCAN+rVV10": "Plane-wave PAW in the DFT code, with a cutoff of 450 eV (the middle of a smooth one), 3 × 3 k-points centred on Γ, Gaussian smearing of 0.15 eV extrapolated to zero, and a dipole correction. Spin is collinear, with a free moment. Each site and saddle is converged to 0.03 eV/Å on DFT's own forces, and each saddle's DFT curvature along its path is negative or nearly zero, unless a doubt says otherwise. Forces had an SCF tolerance of 1e-6 eV an atom, which is looser than the default. Each energy had the default, and the program's search for lower electronic states.", "rev-vdW-DF2": "Converged in the same way in the same cell, with a cutoff of 420 eV. Its points began at r²SCAN+rVV10's, and it had no search of its own for other sites or paths.", "RPBE": "Converged in the same way in the same cell, with a cutoff of 420 eV. Its points began at r²SCAN+rVV10's, and it had no search of its own for other sites or paths.", "search": "The learned potential PET-MAD-S v1.6.0, corrected to this case's 15 r²SCAN+rVV10 points, proposed the structures. From 6 unlike places it found 2 sites and traced 2 paths between sites. Exchange with the surface's atoms isn't covered. Every energy here is DFT's, but which sites a saddle joins, and the stability of each point in other directions, rest on that corrected potential.", "left_out": "The energies have no zero-point or thermal part, and no spin–orbit coupling. The cell is neutral, and the surface has no defects but those named."}, "known_errors": ["Against 87 measured barriers on flat faces, mostly of metals, r²SCAN+rVV10's median error is 26% (0.08 eV), more often too high than too low, which misses our mark of 20%. Between cases that share an adatom or a substrate and differ by over 0.1 eV, it has the right order in 169 of 186 pairs, with a mean error of 47% of the mean difference. The measurements have errors too, and those of different laboratories sometimes differ severalfold. Only 9 of them aren't on metals (Ge(001), Si(001), TiO2(110), graphene), and there the median error is 31% (0.09 eV), or 26% in PBEsol.", "Against 26 measured adsorption energies of metal atoms, nearly all on metals, r²SCAN+rVV10's median error is 26% (0.53 eV; always guessing the measured median gives 15%), and it binds too strongly in 21. That misses our mark of 10%.", "A harder search from other starts, begun on another potential, was made for 19 random cases of this sort (4 slower ones, on the less symmetric faces above all, had not ended, and may do worse). It changed 1 of 18 barriers by over 0.03 eV (+0.12 eV), and 3 more had a value in only one of the searches. Rearranged structures are only met by chance, and it met one over 0.1 eV below the usual search's lowest in 4 of those cases. In one its lowest site was 0.1 eV (3%) lower.", "Thicker or wider slabs of this sort weren't tried with an adatom."], "meanings": "An adsorption energy is from the clean slab and the free atom, and is negative where the atom binds. A barrier for hopping is the highest saddle on the lowest route that was found from the adatom's lowest site to a copy of it, less that site's energy. A structure counts as rearranged, and not as a site, if an atom of the slab has left its place, or if the adatom lies over 2 Å below where it would touch the slab from above (by covalent radii).", "energies_eV": {"barrier for hopping, in the easiest direction": {"r²SCAN+rVV10": 0.122, "rev-vdW-DF2": 0.115, "RPBE": 0.102}, "adsorption energy": {"r²SCAN+rVV10": -1.977, "rev-vdW-DF2": -1.546, "RPBE": -1.279}}, "agreement_between_methods": ["The barrier for hopping spans 0.020 eV among these 3 methods, or 18% of their mean size.", "The adsorption energy spans 0.698 eV among these 3 methods, or 44% of their mean size.", "They agree on the sign of each energy that more than one of them gives."], "rates_per_second": {"about": "At 25, 100, 250 and 400 °C, for crossing one copy of that saddle from the site that its barrier counts from, by transition-state theory with no tunnelling or recrossing. Every method takes r²SCAN+rVV10's prefactors, which treat the adatom alone, on a held slab, as a quantum harmonic oscillator. The prefactors haven't been checked against measurements, and an error of 0.1 eV in a barrier changes a rate 49-fold at 25 °C and 5.6-fold at 400 °C.", "hopping, in the easiest direction": {"prefactor": "4.0e12, 3.9e12, 3.9e12, 3.9e12 (from vibrations of 3.2, 3.2 and 6.6 THz at the site, and 2.8 and 6.2 THz across the saddle)", "note": "The barrier is under 3 kT from 250 °C in r²SCAN+rVV10, rev-vdW-DF2 and RPBE. The motion is then no longer by separate hops, and the rate is only a scale.", "r²SCAN+rVV10": "3.4e10, 8.8e10, 2.6e11, 4.8e11", "rev-vdW-DF2": "4.5e10, 1.1e11, 3.0e11, 5.4e11", "RPBE": "7.5e10, 1.6e11, 4.1e11, 6.7e11", "fastest_over_slowest": "2.2, 1.9, 1.6, 1.4"}}, "routes_in_r²SCAN+rVV10": {"barrier for hopping, in the easiest direction": "Routes of this height span the whole plane. On the corrected potential one of them has 2 moves, of 1.7 and 1.6 Å, and advances by (0.0, -2.9) Å."}, "sites_and_saddles_in_r²SCAN+rVV10": {"lowest site": {"nearest_neighbours_A": "3 W at 2.85", "height_over_the_clean_slab's_outermost_atom_A": 2.28, "most_displaced_atom_of_the_slab": "W, by 0.03 Å", "adatom's_Bader_charge_e": 1.09, "adatom's_Hirshfeld_moment_muB": 0.18, "cell's_moment_muB": 0.39, "change_in_the_work_function_eV": -1.32, "atoms_around_the_adatom_A": "Mg 0.00 0.00 0.00; W -0.85 1.48 -2.28; W 1.71 0.00 -2.28; W -0.85 -1.48 -2.28; C 0.84 1.46 -3.62; C -1.69 0.00 -3.63; C 0.84 -1.46 -3.62; W 1.68 2.91 -2.28; W -3.36 0.00 -2.28; W 1.68 -2.91 -2.27"}, "saddle of the hop": {"energy_over_the_lowest_site_eV": 0.122, "nearest_neighbours_A": "2 W at 2.82, 1 W at 3.30", "height_over_the_clean_slab's_outermost_atom_A": 2.38, "most_displaced_atom_of_the_slab": "W, by 0.03 Å", "adatom's_Bader_charge_e": 1.02, "adatom's_Hirshfeld_moment_muB": 0.29, "cell's_moment_muB": 0.6, "change_in_the_work_function_eV": -1.18, "adatom's_rough_share_of_the_motion_along_the_path": 0.99, "atoms_around_the_adatom_A": "Mg 0.00 0.00 0.00; W -1.38 -0.56 -2.39; W 1.18 0.92 -2.39; W 1.16 -2.00 -2.36; W -1.36 2.35 -2.36; C 0.32 -0.55 -3.73"}, "other site 1": {"energy_over_the_lowest_site_eV": 0.094, "nearest_neighbours_A": "1 W at 2.88, 1 W at 2.90, 1 W at 2.92", "height_over_the_clean_slab's_outermost_atom_A": 2.35, "most_displaced_atom_of_the_slab": "W, by 0.02 Å", "adatom's_Bader_charge_e": 1.05, "adatom's_Hirshfeld_moment_muB": 0.27, "cell's_moment_muB": 0.55, "change_in_the_work_function_eV": -1.19, "atoms_around_the_adatom_A": "Mg 0.00 0.00 0.00; W 0.81 1.45 -2.35; W 0.81 -1.50 -2.35; W -1.73 -0.03 -2.34; C -0.04 -0.03 -3.70; W 3.31 -0.03 -2.34; W -1.71 2.87 -2.34; W -1.71 -2.92 -2.34"}}, "clean_surface": {"work_function_eV": {"r²SCAN+rVV10": 5.18, "rev-vdW-DF2": 5.11, "RPBE": 4.81}, "top_layer's_d_band_centre_from_the_Fermi_level_eV": {"r²SCAN+rVV10": {"W": 0.45}}}, "free_atom": {"moment_muB": {"r²SCAN+rVV10": 0.0, "rev-vdW-DF2": 0.0, "RPBE": 0.0}}, "run_times": ["r²SCAN+rVV10 relaxation of a clean slab (84 atoms): 477 s on 16 vCPUs (Intel Xeon).", "search for sites and paths on the learned potential PET-MAD-S v1.6.0 (85 atoms): 147 s on 8 vCPUs (AMD EPYC).", "r²SCAN+rVV10 single points that steer the search in the DFT code, 2 runs (85 atoms): 18 s each on one H100.", "search for sites and paths on the learned potential PET-MAD-S v1.6.0, corrected to the DFT points so far, 3 runs (85 atoms): 116 to 386 s each on 8 vCPUs (AMD EPYC).", "r²SCAN+rVV10 points that settle a minimum, and its search for lower states, in the DFT code, 2 runs (85 atoms): 46 to 59 s each on one H100.", "r²SCAN+rVV10 points that settle a saddle, and its search for lower states, in the DFT code (85 atoms): 148 s on one H100.", "r²SCAN+rVV10 single point of a clean slab, with the search for lower states, in the DFT code (84 atoms): 567 s on 16 vCPUs (AMD EPYC).", "r²SCAN+rVV10 states of a free atom in the DFT code (1 atoms): 36 s on 8 vCPUs (AMD EPYC).", "r²SCAN+rVV10 single points for the adatom's vibrations in the DFT code, 2 runs (85 atoms): 47 to 50 s each on one H100.", "rev-vdW-DF2 relaxation of a clean slab, 2 runs (84 atoms): 36 to 369 s each on 16 vCPUs (AMD EPYC).", "rev-vdW-DF2 single point of a clean slab, with the search for lower states, in the DFT code (84 atoms): 295 s on 16 vCPUs (AMD EPYC).", "rev-vdW-DF2 states of a free atom in the DFT code (1 atoms): 15 s on 8 vCPUs (AMD EPYC).", "rev-vdW-DF2 points that settle a minimum, and its search for lower states, in the DFT code, 2 runs (85 atoms): 34 to 49 s each on one H100.", "rev-vdW-DF2 points that settle a saddle, and its search for lower states, in the DFT code (85 atoms): 41 s on one H100.", "RPBE relaxation of a clean slab, 2 runs (84 atoms): 22 to 275 s each on 16 vCPUs (AMD EPYC).", "RPBE single point of a clean slab, with the search for lower states, in the DFT code (84 atoms): 259 s on 16 vCPUs (AMD EPYC).", "RPBE states of a free atom in the DFT code (1 atoms): 7 s on 8 vCPUs (AMD EPYC).", "RPBE points that settle a minimum, and its search for lower states, in the DFT code, 2 runs (85 atoms): 41 to 78 s each on one H100.", "RPBE points that settle a saddle, and its search for lower states, in the DFT code (85 atoms): 37 s on one H100."]}